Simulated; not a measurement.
{"formula": "Ca2MnIr4Si3", "space_group": "P-4m2", "property": "plasma frequency and Fermi velocity", "method": {"name": "r²SCAN", "program": "The DFT code and BoltzTraP2 26.3.1", "known_error": "In our tests on 28 metals, its plasma frequencies missed the measured ones by 13% in the median and were mostly too high, most of all in the magnets Fe and FeSn, at 1.7 and 2.6 times the measured."}, "notes": ["BoltzTraP2 interpolated the bands from 168 irreducible k-points. The sums over the Fermi surface are at 300 K, without spin–orbit coupling. The plasma frequency is Drude's, unscreened. All electrons are taken to have one mean free path λ, which isn't calculated. Correlations that make electrons heavier are left out.", "These are the figures of the magnetic order that is given, and can change much with that order.", "The remaining notes are on the crystal's structure and ground state.", "r²SCAN can give a metal moments that are too large, or that the real one lacks, and can choose the wrong order."], "values": {"plasma_frequency_eV": 2.77, "rms_fermi_velocity_1e5_m_per_s": 3.99, "resistivity_times_mean_free_path_1e-16_ohm_m2": 27.1, "lowest_plasma_frequency_eV": 2.58, "highest_plasma_frequency_eV": 3.11, "resistivity_times_mean_free_path_along_best_axis_1e-16_ohm_m2": 23.1, "resistivity_times_mean_free_path_along_worst_axis_1e-16_ohm_m2": 29.8}, "structure": {"cell": {"a": 4.117, "c": 9.987}, "sites": [["Ca", "2g", 0, 0.5, 0.2515], ["Mn", "1a", 0, 0, 0], ["Ir", "1c", 0.5, 0.5, 0.5], ["Ir", "1d", 0, 0, 0.5], ["Ir", "2g", 0, 0.5, 0.865], ["Si", "1b", 0.5, 0.5, 0], ["Si", "2g", 0, 0.5, 0.6246]], "relaxed_in": "r²SCAN", "starting_structure": "a calculated one from the Alexandria database"}, "ground_state": {"method": "r²SCAN", "program": "dft", "energy_above_hull_meV_per_atom": 0, "magnetic_order": "antiferromagnetic"}, "notes_on_the_results": {"notes": ["The plasma frequency is 2.58 eV in the ab plane and 3.11 along c, with a root mean square of 2.77. On their own k-mesh, these sums have 0.31 states per eV and atom at the Fermi level.", "The resistivity times λ is 29.8 × 10⁻¹⁶ Ω m² in the ab plane and 23.1 along c, with a harmonic mean of 27.1."]}, "run_times": {"this_property": ["r²SCAN single point with band energies, 5 runs (20 atoms, 294 k-points, spin-polarised): from 62 s (bands at 32 k-points) to 3.4 min (bands at 320 k-points) on 16 vCPUs (Intel Xeon), summing to 11 min.", "BoltzTraP2, band interpolation and Boltzmann transport, 3 runs (20 atoms, 14 bands): from 3 s (32 irreducible k-points) to 3 s (168 irreducible k-points) on 4 vCPUs (Intel Xeon), summing to 9 s.", "Together these used 3.0 vCPU-hours."]}}